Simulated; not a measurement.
{"formula": "RbBiGeS4", "space_group": "P2_1/c", "property": "the band gap as a Kohn–Sham gap plus an explicit derivative discontinuity", "method": {"name": "the GLLB-SC potential, starting from the crystal as relaxed in r²SCAN+rVV10", "program": "GPAW 26.7.0", "run_in": "GLLB-SC", "in_general": "Kuisma and colleagues' potential (2010) models exact exchange, and jumps when an electron is added. It runs self-consistently on the ground state's structure, in any antiferromagnetic order, without spin–orbit coupling. Against measured gaps (Tran and Blaha's list, 2017), at measured cells, ours err by 0.35 eV without bias for 29 common s–p semiconductors. They average 0.8 eV too high for 19 wide-gap insulators, and 0.9 too low for four copper(I) compounds. GPAW gives the levels and the discontinuity, and our own scripts find the band edges. Any check in JDFTx uses pseudopotentials from an atomic solver of our own, since it can't read GPAW's files."}, "values": {"band_gap_in_GLLB-SC_in_eV": 3.27, "excess_of_the_least_direct_gap_over_the_band_gap_in_GLLB-SC_in_eV": 0.11}, "structure": {"cell": {"a": 6.57, "b": 6.784, "c": 17.804, "beta": 108.32}, "sites": [["Rb", "4e", 0.225, 0.2505, 0.466], ["Bi", "4e", 0.2626, 0.2052, 0.2205], ["Ge", "4e", 0.2936, 0.7306, 0.8413], ["S", "4e", 0.0859, 0.7527, 0.4167], ["S", "4e", 0.0858, 0.6734, 0.7174], ["S", "4e", 0.4735, 0.5124, 0.1355], ["S", "4e", 0.5025, 0.0037, 0.1445]], "relaxed_in": "r²SCAN+rVV10", "starting_structure": "a measured one from the Crystallography Open Database"}, "notes_on_the_results": {"notes": ["Band gap in GLLB-SC, by GPAW, on the structure that r²SCAN+rVV10 gave: 3.27 eV, indirect, from a point near k = (0.21, 0.17, −0.46) to the zone-boundary point k = (0.5, 0, 0). The least direct gap is 3.38 eV, at the zone-boundary point k = (0.5, 0, 0). Here k is in the reciprocal axes of the conventional cell.", "The Kohn–Sham levels lie 2.28 eV apart, and the derivative discontinuity raises the empty ones by 0.99 eV.", "Band gap in r²SCAN+rVV10 itself, by our DFT code in the ground state: 2.11 eV, indirect, from a point near k = (0.21, 0.17, −0.46) to the zone-boundary point k = (0.5, 0, 0)."]}, "run_times": {"this_calculation": ["GPAW, GLLB-SC ground state and band-edge search (28 atoms, 12 k-points): 39 min on 16 vCPUs (AMD EPYC)."]}}